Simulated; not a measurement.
{"material": "amorphous Ge₂₃Si₆Se₇₁", "nominal_atomic_percent": {"Ge": 23.0, "Se": 71.0, "Si": 6.0}, "how_its_cells_were_made": "A learned potential (a NEP) cooled 6 melts of about 100 atoms (starting temperature 1200 K) at 0.7 K/ps, under 0.3 GPa, and another, PET-MAD, annealed them. VASP, in r²SCAN+rVV10 without spin, then relaxed each glass's atoms and volume at 0 K. The melts were cooled under a load, which was chosen to bring six trial glasses near their measured densities. So fast a quench leaves more disorder than a real glass has, and the composition may really crystallise or unmix.", "cell": "Number 6 of 6. One cell's values scatter about the glass's.", "atoms_in_the_cell": {"Ge": 23, "Se": 71, "Si": 6}, "structure": {"method": "A learned potential's quench, last relaxed in r²SCAN+rVV10 by our DFT code.", "cubic_cell_side_angstrom": 14.628, "positions_angstrom": {"Ge": [[6.22, 9.74, 2.77], [12.87, 2.2, 1.7], [11.73, 13.2, 8.99], [9.25, 12.0, 1.28], [2.7, 1.54, 5.94], [8.74, 5.91, 13.82], [8.18, 3.71, 7.19], [9.44, 0.83, 0.8], [2.78, 10.26, 2.0], [1.13, 8.44, 13.87], [10.37, 11.04, 7.49], [14.44, 0.41, 3.64], [3.15, 4.28, 4.63], [10.17, 1.71, 8.42], [12.58, 5.41, 5.25], [5.4, 5.94, 6.49], [5.86, 11.1, 10.35], [13.67, 5.35, 14.37], [4.05, 11.96, 4.83], [3.78, 1.39, 13.57], [9.15, 8.63, 1.19], [4.58, 13.01, 12.35], [5.12, 8.19, 8.54]], "Se": [[6.6, 5.67, 0.16], [8.93, 5.29, 5.55], [6.93, 11.4, 1.18], [7.83, 9.2, 13.89], [0.01, 8.7, 11.81], [4.72, 4.26, 11.29], [5.4, 7.57, 10.84], [13.48, 5.5, 10.73], [8.63, 14.44, 13.43], [7.03, 7.51, 7.25], [4.07, 0.15, 7.33], [0.6, 1.78, 1.85], [5.67, 10.23, 5.01], [12.46, 6.43, 7.39], [0.59, 0.42, 5.87], [10.73, 4.0, 4.77], [11.29, 13.07, 6.66], [8.71, 1.47, 6.57], [9.93, 12.5, 13.7], [14.43, 12.96, 2.5], [10.49, 9.31, 5.92], [5.2, 14.24, 14.25], [4.46, 10.46, 8.52], [13.48, 11.6, 4.16], [4.91, 10.66, 12.47], [14.46, 7.31, 0.85], [9.51, 3.86, 12.9], [1.64, 0.27, 13.65], [3.46, 7.04, 7.32], [4.18, 2.0, 11.26], [5.02, 5.68, 4.16], [9.46, 13.92, 2.63], [1.94, 9.0, 10.49], [4.54, 8.79, 1.41], [12.45, 4.53, 1.61], [8.03, 11.34, 7.85], [7.83, 8.07, 3.09], [8.06, 2.59, 1.68], [1.29, 5.39, 3.68], [2.38, 13.76, 11.72], [12.13, 5.95, 12.61], [11.68, 1.16, 14.61], [2.15, 11.8, 6.23], [10.04, 14.55, 10.0], [4.38, 3.11, 0.47], [2.65, 5.2, 10.42], [1.48, 10.65, 0.06], [13.94, 13.77, 9.57], [12.21, 1.3, 3.8], [3.63, 2.05, 3.85], [11.5, 10.92, 9.58], [5.82, 3.79, 7.42], [7.95, 10.1, 9.89], [8.81, 7.7, 12.3], [3.56, 12.42, 2.57], [5.33, 13.82, 5.63], [10.72, 10.27, 1.91], [1.73, 9.01, 3.73], [2.54, 3.74, 6.88], [5.9, 13.46, 10.41], [3.06, 7.11, 13.56], [12.34, 2.01, 11.45], [0.79, 2.48, 9.85], [0.54, 3.73, 13.5], [9.35, 3.75, 9.28], [12.69, 7.41, 3.96], [7.36, 2.82, 12.56], [14.34, 3.93, 4.67], [10.3, 6.61, 0.87], [12.4, 1.94, 7.61], [14.35, 9.46, 6.84]], "Si": [[13.45, 1.36, 9.56], [0.67, 10.53, 5.04], [6.65, 3.39, 0.03], [12.54, 8.29, 6.06], [14.11, 3.45, 11.47], [3.17, 7.23, 11.29]]}}, "density": {"method": "The volume that VASP's r²SCAN+rVV10 gave after the learned potential's quench.", "known_error": "It was about 4% under the measured density in 32 chalcogenide glasses and films.", "g_per_cm3": 3.95}, "thermal_conductivity": {"method": "Calculated by the harmonic theory of Allen and Feldman, in r²SCAN+rVV10 without spin, by our plane-wave PAW DFT code. That relaxed the cell's atoms again at its volume, to 0.003 eV/Å, and found its force constants by perturbation theory, at 300 eV and Γ. They were interpolated to 4×4×4 wavevectors, with the long-ranged forces of the Born charges. A mode's diffusivity sums its couplings to the others by the heat flux, and we gave that sum's delta function a Gaussian's standard deviation of 0.42 meV, which is four spacings of the lower half of the modes. The modes have Bose–Einstein statistics, and the structure is frozen at every temperature. Anharmonicity, the long free paths of sound waves, any electrons' heat and a film's interfaces are left out.", "known_error": "It usually reads low, and it failed its check on changes. For about 35 chalcogenide glasses and films at room temperature, it gave a median of about 0.75 of the measured value, and 0.6 to 1.15 for eight in ten. Most bulk selenides read about 0.7, as did Ge₂Sb₂Te₅, the best-measured film, while one laboratory's films and two Te-rich glasses mostly read high. It followed the changes among bulk Ge–Ga–Se glasses, but among like tellurides it did worse than assuming none. Other temperatures are unchecked, and many such glasses soften or crystallise below 600 K.", "at_300_k_w_per_m_k": 0.138, "along_x_y_and_z_at_300_k_w_per_m_k": [0.137, 0.184, 0.0935], "by_temperature_w_per_m_k": {"100 K": 0.123, "150 K": 0.131, "200 K": 0.135, "250 K": 0.137, "300 K": 0.138, "400 K": 0.14, "500 K": 0.14, "600 K": 0.141}}, "dielectric_response": {"method": "Perturbation theory in r²SCAN+rVV10 by our DFT code, on one shifted k-point, with the ions' part from the harmonic modes at Γ. One soft mode can dominate that part in a cell.", "known_error": "These weren't checked against measurements, and defect levels in a quenched cell's gap can inflate them. In 99 chalcogenide cells the electronic constant was a median 6% above that of a method in VASP, and the static one 9%.", "electronic_dielectric_constant": 5.6, "static_dielectric_constant": 7.33, "mean_born_charges_e": {"Ge": 2.3, "Se": -0.94, "Si": 2.28}}, "run_times": ["r²SCAN+rVV10 relaxation, perturbation theory with a field and Allen–Feldman sums in our DFT code (100 atoms): 926 s on 16 vCPUs (AMD EPYC)."]}